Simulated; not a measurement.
{"formula": "AgScP2Se6", "space_group": "P-31c", "property": "point defect", "of": {"defect": "As on Se's site"}, "method": {"name": "HSE06 supercell at one k-point, with the atoms held where r²SCAN+rVV10 left them after a search in PBEsol, and corrected for its size", "program": "VASP 6.6.1, with our DFT code for the band gap and the permittivities, our DFT code for the search for higher spins, and pydefect 0.10.1 for the correction", "known_error": "Only two deep acceptors' levels were checked, which were 0.06 and 0.13 eV deeper than measured."}, "notes": ["Charges from +1 to −1 were calculated, in a supercell of 60 atoms whose images lie 11.2 Å apart. There, at one mean-value k-point, away from Γ, VASP relaxed nine defect structures with PBEsol, and then, with r²SCAN+rVV10, the best at each charge that the defect held. A relaxation stops, often at its first step in the second functional, once it is predicted to gain under 4 meV more in the first or 8 meV in the second, and that gain is counted. One that runs out of steps may have up to 50 meV left. The size correction (after Kumagai and Oba) uses a static permittivity of 6.2 to 14.7 by axis.", "Only the nearest neighbours are listed, so longer bonds may be left out.", "The remaining notes are on the crystal's structure and ground state.", "r²SCAN+rVV10 puts Cu's and Ag's filled d levels too high, so such a compound's gap is typically 0.6 to 1.1 eV too narrow, and can close."], "values": {"host_band_gap_eV": 2.39, "stable_charges": [1, 0, -1], "transition_levels": [{"charges": "+1/0", "above_valence_band_eV": null, "below_conduction_band_eV": null}, {"charges": "0/-1", "above_valence_band_eV": 0.86, "below_conduction_band_eV": 1.53}]}, "structure": {"cell": {"a": 6.465, "c": 13.42}, "sites": [["Ag", "2c", "1/3", "2/3", 0.25], ["Sc", "2a", 0, 0, 0.25], ["P", "4f", "1/3", "2/3", 0.6668], ["Se", "12i", 0.0212, 0.3308, 0.6194]], "relaxed_in": "r²SCAN+rVV10", "starting_structure": "a calculated one from the Materials Project"}, "ground_state": {"method": "r²SCAN+rVV10", "program": "our DFT code", "energy_above_hull_meV_per_atom": 0, "magnetic_order": "none"}, "notes_on_the_results": {"notes": ["VASP then ran HSE06 on three of the defect's structures and on the perfect cell, with the atoms held. Those are the states that were stable in r²SCAN or might become so, and the hybrid hasn't tested any other charge. The valence-band top is the perfect cell's highest level, moved by r²SCAN's step from its k-point to the true top, and the gap of 2.4 eV is HSE06's by our DFT code.", "As the Fermi level rises through the gap, the defect's charge goes from +1 to 0, then −1. (0/−1) lies 0.86 eV above the valence-band top and 1.53 eV below the conduction-band bottom.", "At a charge of −1, it has 1 P at 2.21 Å, 1 Ag at 2.61 Å and 1 Sc at 2.68 Å, where Se had 1 P at 2.19 Å and 1 Sc at 2.72 Å. At a charge of 0, with one unpaired electron and 59% of the atoms' spin on one As and one Ag, it has 1 P at 2.25 Å and 1 Ag at 2.73 Å, where Se had 1 P at 2.19 Å and 1 Ag at 2.89 Å. At a charge of +1, it has 1 P at 2.29 Å and 1 Ag at 2.67 Å, where Se had 1 P at 2.19 Å.", "Where a closed shell's last filled and first empty orbitals lay close in energy and were at least partly localised, our DFT code relaxed it in r²SCAN+rVV10 both without spin and as a triplet. For the charge of +1, where they lay 0.23 eV apart, the triplet puts a hole into the valence band, and so isn't counted as a state of the defect; its total energy is 0.08 eV higher than the closed shell's. With the true, wider gap the defect might hold such a triplet, so the spin at +1 is unsure in r²SCAN+rVV10. Our DFT code then ran HSE06 on both spins, each held at its own structure in r²SCAN+rVV10. In HSE06 the triplet at +1 is 0.09 eV higher than the closed shell. That is too near for HSE06 to settle the spin. At the closed shell's structure instead, the triplet lies 0.22 eV higher than the closed shell. No state with opposed spins and no net moment was sought.", "With two or more holes, this defect may have a lower structure than the search found, since the atoms around it can then bond or move in more ways than were tried. So the values that this is likeliest to change aren't given, and the others are for the structures that were found."]}, "run_times": {"this_property": ["Our DFT code, r²SCAN single point, 2 runs (20 atoms): 22 s (32 k-points) and 36 s (108 k-points) on 4 vCPUs (AMD EPYC).", "Our DFT code, r²SCAN single point with band energies, 3 runs (20 atoms, 32 k-points): from 12 s (bands at 40 k-points) to 18 s (bands at 45 k-points) on 16 vCPUs (AMD EPYC), summing to 43 s.", "Our DFT code, r²SCAN single point with band energies (20 atoms, 48 k-points, bands at 4 k-points): 37 s on 4 vCPUs (AMD EPYC).", "Our DFT code, HSE06 single point with band energies (20 atoms, 32 k-points, bands at 3 k-points): 3.2 min on 16 vCPUs (AMD EPYC).", "Our DFT code, r²SCAN DFPT Γ-point phonons, permittivity and Born charges with their ground state (20 atoms, 48 k-points, further k-points of its own for the field's response): 2.1 min on 16 vCPUs (AMD EPYC).", "pydefect, finite-size charge corrections, 13 runs: 2 to 4 s each on 4 vCPUs, summing to 33 s.", "Our DFT code, r²SCAN+rVV10 relaxation of a supercell's atoms, to compare its spins, 2 runs (60 atoms, 1 k-point): 96 s (3 steps) and 11 min (spin-polarised, 6 steps) on 4 vCPUs (Intel Xeon).", "Our DFT code, HSE06 single point of a supercell, to compare its spins, 3 runs (60 atoms, 1 k-point): from 2.2 min to 5.2 min (spin-polarised) on 4 vCPUs (Intel Xeon), summing to 11 min.", "Its runs, timed or not, include those on the perfect crystal, and the semilocal search for the defect's structures."]}}